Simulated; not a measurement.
{"formula": "Ca3SnO", "space_group": "Pm-3m", "property": "point defect", "of": {"defect": "N on O's site"}, "method": {"name": "r²SCAN supercell at one k-point, searched from several starting structures in PBEsol, corrected for its size, and set against HSE06's band edges", "program": "VASP 6.6.1, with our DFT code for the band edges and the permittivity, and pydefect 0.10.1 for the correction", "known_error": "Twenty-four acceptors' levels were 0.26 eV from measured ones on average, and mostly too deep; formation energies were 0.5 eV off for Schottky and Frenkel pairs, nearly all in halides, and a like calculation of neutral oxygen vacancies was 0.8 eV off."}, "notes": ["Only the nearest neighbours are listed, so longer bonds may be left out.", "The values leave out spin–orbit coupling.", "The remaining notes are on the crystal's structure and ground state.", "With spin–orbit coupling a gap in r²SCAN is usually too narrow, so it needn't be nearer the real one than the gap without."], "caution": "Some of these results are doubtful; see the notes after them.", "values": {"stable_charges": null, "transition_levels": null, "formation_energy_with_fermi_level_at_valence_band_top_eV": null, "formation_energy_with_fermi_level_in_mid_gap_eV": null}, "structure": {"cell": {"a": 4.817}, "sites": [["Ca", "3c", 0, 0.5, 0.5], ["Sn", "1a", 0, 0, 0], ["O", "1b", 0.5, 0.5, 0.5]], "relaxed_in": "r²SCAN", "starting_structure": "a measured one from the Crystallography Open Database"}, "ground_state": {"method": "r²SCAN", "program": "our DFT code", "energy_above_hull_meV_per_atom": 0, "magnetic_order": "none"}, "notes_on_the_results": {"notes": ["Charges from +1 to −1 were calculated, in a supercell of 50 atoms whose images lie 10.8 Å apart. There, at one mean-value k-point, away from Γ, VASP relaxed six defect structures with PBEsol, and then, with r²SCAN, the best at each charge that the defect held. A relaxation stops, often at its first step in the second functional, once it is predicted to gain under 4 meV more in the first or 8 meV in the second, and that gain is counted. One that runs out of steps may have up to 50 meV left. The size correction (after Kumagai and Oba) uses a static permittivity of 26, from our DFT code's perturbation theory with r²SCAN. That functional gives this crystal a direct gap of only 0.14 eV, so the permittivity is a rough one, from a coarse k-mesh that avoids the points of high symmetry.", "The band edges are HSE06's, by our DFT code, 0.4 eV apart. Aligned by the mean electrostatic potential, HSE06's valence-band top lies 0.14 eV below r²SCAN's, and its conduction-band bottom 0.09 eV above r²SCAN's, whose gap is 0.14 eV with the supercell's settings. Unless it is said below, a deep level stays put while those edges move, so its depth changes by that edge's shift.", "The defect's levels aren't settled, since at a charge of +1 the whole cell rearranged.", "The study goes on without counting those runs of the defect, so none of the numbers below is settled. That leaves no calculated state at a charge of +1, though one there may be stable. It may lie far lower, so any formation energy below may be far too high, and any charge beyond those that were calculated is a guess. As the Fermi level rises through the gap, the defect's charge goes from 0 to −1. (0/−1) is shallow: no deeper state of its hole was found, and a hydrogen-like model with a calculated band mass of 0.19 free-electron masses binds it by under 0.01 eV.", "At a charge of −1, it has 6 Ca at 2.37 Å, where O had 6 Ca at 2.41 Å.", "Formation energy, not settled: −0.72 eV with the Fermi level in mid-gap (−0.54 eV at the valence-band top and −0.90 eV at the conduction-band bottom), under the conditions of growth that favour the defect most, with chemical potentials, counted from the elements at 0 K, of −1.24 eV for N and −5.34 eV for O, in equilibrium with solid Ca₆Sn₂ON from the Materials Project. Where the energy is below zero, the defect would form until it had moved the Fermi level.", "At a charge of +1 at least one starting structure didn't settle, or rearranged the whole cell, and is left out.", "These further numbers aren't settled. A state at a charge of +1 isn't counted, since the whole cell rearranged. If it is counted, then by r²SCAN's own states, at +1 and −1, the uncounted state at a charge of +1 misses being stable by 7.28 eV. A carrier in a wide orbital is counted from its band edge there, and moves with it from r²SCAN to HSE06. The energy of so spread a hole depends on the cell. At its one k-point, the perfect crystal's highest filled level lies 0.65 eV below the valence-band top.", "The remaining notes are on the crystal's structure and ground state.", "In r²SCAN, a gap as narrow as this crystal's is often half the real one, or less."]}, "run_times": {"this_property": ["Our DFT code, HSE06 single point (5 atoms, 128 k-points): 9 s on 16 vCPUs (AMD EPYC).", "Our DFT code, HSE06 single point with band energies, 4 runs (5 atoms, 128 k-points, bands at 2 k-points): 16 to 19 s each on 16 vCPUs (AMD EPYC), summing to 69 s.", "Our DFT code, r²SCAN single point with band energies (5 atoms, 256 k-points, bands at 4 k-points): 5 s on 4 vCPUs (AMD EPYC).", "Our DFT code, r²SCAN DFPT permittivity and Born charges with their ground state (5 atoms, 5×5×5 k-mesh): 31 s on 4 vCPUs (AMD EPYC).", "Our DFT code, r²SCAN DFPT Γ-point phonons with their ground state (5 atoms, 5×5×5 k-mesh): 1.7 min on 4 vCPUs (AMD EPYC).", "pydefect, finite-size charge corrections, 6 runs: 2 s each on 4 vCPUs (AMD EPYC), summing to 12 s.", "Its runs, timed or not, include those on the perfect crystal, and any on an element, but not those behind its hull of competing phases."]}}